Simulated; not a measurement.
{"formula": "SnO2", "crystal": "SnO2", "space_group": "P4_2/mnm", "property": "how much a point defect lowers the lattice thermal conductivity", "of": {"defect": "Cr on Sn's site", "site": "2a (0, 0, 0)", "charge": 0, "unpaired_electrons": 2, "guest's_distance_from_that_site_in_r²SCAN_Å": 0.0, "masses_amu": {"Cr": 52.0, "Sn": 118.7}, "1e20_per_cm3_as_percent_of_the_atoms": 0.12}, "series": ["Defects on Sn's site in SnO2, at a charge of 0, as scatterers of heat", "Cr on Sn's site in SnO2, at each charge, as a scatterer of heat", "Cr on Sn's site in different crystals, at a charge of 0, as a scatterer of heat"], "method": {"programs": "VASP 6.6.1 for the forces, phono3py 4.13 for three-phonon scattering and the Boltzmann equation, FourPhonon 1.3 for four-phonon scattering, and our own scripts for the sum over the three lowest branches, isotope scattering (by Tamura's formula), relaxations, force constants and T-matrix", "steps": ["The defect's spin and starting structure were taken from a separate search of ours in VASP, among several structures.", "It was relaxed in r²SCAN in supercells of 72 and 192 sites, and from r²SCAN's structure in HSE06 and in PBEsol in 72, each at that method's own lattice constants, with its spin held. Its distances and stretching constants are given for the large supercell in r²SCAN, and for the small one in the other two. ", "In each of those, force constants were calculated for the guest and its first neighbours, and for any far-moved or spin-bearing atoms and their neighbours, by moves of ±0.02 Å, with symmetry used for equivalent atoms. In r²SCAN's small supercell that was done for the nearest 9 atoms, out to about the second neighbours, and every method takes the outer ones' part from there. HSE06 and PBEsol take the change from the small supercell to the large one from r²SCAN. Further out, to about 9 Å, the change in the force constants comes from the defect's strain and the pure crystal's third-order constants.", "Each phonon's rate of scattering is the T-matrix's, which holds to all orders for one defect in an endless crystal (after Mingo and others, 2010). It's averaged over the defect's orientations, multiplied by the concentration, and added to the phonon's other rates. A rate that is given for a frequency is a weighted mean over the phonons within about 12% of it, each scaled to it as the fourth power (or within about 20% and as the square, for the pure crystal's). So near a sharp resonance it can be far from the rate at that very frequency. Mass and bonds interfere, so their separate parts don't add up to the whole. A resonance here is a frequency at which one scattering channel's phase shift rises through an odd multiple of π/2, where that channel scatters as strongly as it can. It may be sharp or very broad, and is counted only if the shift goes on by at least 0.1π before it falls back. The shifts are found with the crystal's spectrum smoothed over about 0.2% of its highest frequency, so a resonance that needs a sharper feature of that spectrum, such as a flat band's edge, isn't counted. In 200 tests on coarser grids of frequencies and wavevectors, 96% gave the same result within 3%. In the others the lowest resonance moved by up to 60%, or was found on only one grid.", "The pure crystal was relaxed in each method, at 0 K and with no thermal expansion. HSE06's was relaxed in r²SCAN with the hybrid's change in the forces and stress added, as found in a supercell of 72 atoms.", "Its harmonic force constants come from moving each atom by ±0.02 Å, in r²SCAN in a supercell of 192 atoms. HSE06's and PBEsol's are those, plus the method's own difference from r²SCAN in 72 atoms. Each supercell has one k-point, away from Γ, and a cutoff of 420 eV. The dipoles' long-range part has VASP's Born charges in PBEsol, and the electronic permittivity in r²SCAN from our DFT code. It's multiplied by 1.06 in HSE06 and 0.89 in PBEsol, as fitted to their distant force constants.", "Its third- and fourth-order constants were fitted to the forces in small, randomly shaken supercells, in r²SCAN and in PBEsol. HSE06 has no fit of its own. It takes r²SCAN's, with the third order multiplied by 1.00, the ratio of the two methods' cubic forces in one shaken supercell.", "The conductivity is the lattice's alone, with three-phonon, four-phonon and natural isotope scattering, and is a mean over directions unless one is named. Relaxation times were summed over a mesh of 7,225 wavevectors, except in the three lowest branches, which our own script summed over 6,000 distinct ones that crowd towards Γ. There the three- and four-phonon rates are interpolated, with the three-phonon ones near Γ calculated on meshes two and four times as fine. For longer waves than were calculated, both are taken to fall as the square of the frequency. What the full solution of the Boltzmann equation adds to the relaxation times' result was taken from a mesh of 1,053 wavevectors, and the tunnelling between branches was added."], "known_error": "This method missed our pass mark against measurements at 300 K. For 11 impurities that give few free carriers, r²SCAN's added thermal resistivity is typically off by a factor of 1.6, either way, where the mark was 1.5. The worst three are off by 2.5 to 3, and the conductivity itself typically by 22%. Of 21 pairs of their samples that differ clearly, 15 are in the right order. A twelfth impurity gave no result. No oxide is in that check. The change in the force constants is cut off beyond the nearest atoms, in every method alike. Against r²SCAN's own forces for a frozen sound wave, on ten dopants, that put the bonds' part of the scattering off by about 10% in the middle of the acoustic band, and by a typical factor of 1.5 (2.7 at worst) at the lowest frequencies tested, either way. Against published calculations of 12 defects, r²SCAN's added resistivity is within 40% for nine. For three shallow dopants it's about two to four times smaller than theirs, which we haven't explained."}, "results": {"r²SCAN": {"mean_conductivity_at_300_K_W_per_m_K": {"pure": 47.4, "1e17 per cm³": 47.4, "1e18 per cm³": 47.3, "1e19 per cm³": 46.3, "1e20 per cm³": 39.4, "1e21 per cm³": 21.4}, "defects_per_cm3_that_lower_it_by": {"a tenth": 5.1e+19, "half": 7.5e+20}, "with_1e20_defects_per_cm3": {"fall_at_300_K_percent": 17, "added_thermal_resistivity_at_300_K_m_K_per_kW": 4.3, "conductivity_at_300_K_with_part_of_the_scattering_W_per_m_K": {"the change of mass alone": 42.6, "the change of the bonds alone": 41.3}, "other_conductivities_W_per_m_K": {"across c, at 300 K": {"pure": 41.5, "with_defects": 35.3}, "along c, at 300 K": {"pure": 59.2, "with_defects": 47.7}, "at 200 K": {"pure": 80.8, "with_defects": 60.8}, "at 400 K": {"pure": 33.2, "with_defects": 29.0}, "at 600 K": {"pure": 20.8, "with_defects": 19.1}, "with boundaries that limit free paths to 20 nm, at 300 K": {"pure": 12.1, "with_defects": 10.6}, "with boundaries that limit free paths to 100 nm, at 300 K": {"pure": 23.9, "with_defects": 19.7}, "with boundaries that limit free paths to 1000 nm, at 300 K": {"pure": 37.8, "with_defects": 30.7}}, "below_which_half_of_the_heat_is_carried_by_relaxation_times_at_300_K": {"frequency_THz": {"pure": 3.1}, "free_path_nm": {"pure": 80}}, "mean_scattering_rates_of_phonons_at_300_K_per_ns": {"1.5 THz": {"by_the_defects": 0.82, "by_their_mass_alone": 0.24, "by_their_bonds_alone": 0.59, "in_the_pure_crystal": 15}, "2 THz": {"by_the_defects": 2.6, "by_their_mass_alone": 0.8, "by_their_bonds_alone": 1.9, "in_the_pure_crystal": 26}, "3 THz": {"by_the_defects": 13, "by_their_mass_alone": 4.9, "by_their_bonds_alone": 10, "in_the_pure_crystal": 52}, "4 THz": {"by_the_defects": 43, "by_their_mass_alone": 23, "by_their_bonds_alone": 36, "in_the_pure_crystal": 90}, "6 THz": {"by_the_defects": 75, "by_their_mass_alone": 45, "by_their_bonds_alone": 37, "in_the_pure_crystal": 170}, "8 THz": {"by_the_defects": 110, "by_their_mass_alone": 38, "by_their_bonds_alone": 98, "in_the_pure_crystal": 230}}}, "lowest_resonance": {"frequency_THz": 4.3}, "the_guest's_neighbours": [{"to": "2 O", "distance_Å": 1.94, "stretching_constant_eV_per_Å2": 2.1}, {"to": "4 O", "distance_Å": 1.96, "stretching_constant_eV_per_Å2": 3.7}], "Sn's_neighbours_in_the_pure_crystal": [{"to": "6 O", "distance_Å": 2.07, "stretching_constant_eV_per_Å2": 7.8}], "principal_stiffnesses_against_moving_that_atom_alone_eV_per_Å2": {"Cr": [17.9, 19.7, 27.5], "Sn in the pure crystal": [20.3, 25.1, 33.6]}}, "HSE06": {"mean_conductivity_at_300_K_W_per_m_K": {"pure": 47.9, "1e17 per cm³": 47.9, "1e18 per cm³": 47.8, "1e19 per cm³": 47.0, "1e20 per cm³": 40.4, "1e21 per cm³": 22.2}, "defects_per_cm3_that_lower_it_by": {"a tenth": 5.7e+19, "half": 8.1e+20}, "with_1e20_defects_per_cm3": {"fall_at_300_K_percent": 16, "added_thermal_resistivity_at_300_K_m_K_per_kW": 3.9, "conductivity_at_300_K_with_part_of_the_scattering_W_per_m_K": {"the change of mass alone": 43.3, "the change of the bonds alone": 42.1}, "other_conductivities_W_per_m_K": {"across c, at 300 K": {"pure": 41.7, "with_defects": 35.9}, "along c, at 300 K": {"pure": 60.4, "with_defects": 49.3}, "at 200 K": {"pure": 82.1, "with_defects": 62.9}, "at 400 K": {"pure": 33.6, "with_defects": 29.7}, "at 600 K": {"pure": 21.0, "with_defects": 19.4}, "with boundaries that limit free paths to 20 nm, at 300 K": {"pure": 12.4, "with_defects": 10.9}, "with boundaries that limit free paths to 100 nm, at 300 K": {"pure": 24.1, "with_defects": 20.2}, "with boundaries that limit free paths to 1000 nm, at 300 K": {"pure": 38.1, "with_defects": 31.4}}, "below_which_half_of_the_heat_is_carried_by_relaxation_times_at_300_K": {"frequency_THz": {"pure": 3.1}, "free_path_nm": {"pure": 83}}, "mean_scattering_rates_of_phonons_at_300_K_per_ns": {"1.5 THz": {"by_the_defects": 0.76, "by_their_mass_alone": 0.23, "by_their_bonds_alone": 0.53, "in_the_pure_crystal": 14}, "2 THz": {"by_the_defects": 2.3, "by_their_mass_alone": 0.78, "by_their_bonds_alone": 1.6, "in_the_pure_crystal": 25}, "3 THz": {"by_the_defects": 9.9, "by_their_mass_alone": 4.8, "by_their_bonds_alone": 8.1, "in_the_pure_crystal": 51}, "4 THz": {"by_the_defects": 40, "by_their_mass_alone": 22, "by_their_bonds_alone": 33, "in_the_pure_crystal": 90}, "6 THz": {"by_the_defects": 69, "by_their_mass_alone": 45, "by_their_bonds_alone": 35, "in_the_pure_crystal": 170}, "8 THz": {"by_the_defects": 94, "by_their_mass_alone": 32, "by_their_bonds_alone": 85, "in_the_pure_crystal": 220}}}, "lowest_resonance": {"frequency_THz": 4.2}, "the_guest's_neighbours": [{"to": "2 O", "distance_Å": 1.93, "stretching_constant_eV_per_Å2": 1.3}, {"to": "4 O", "stretching_constant_eV_per_Å2": 3.0}], "Sn's_neighbours_in_the_pure_crystal": [{"to": "6 O", "distance_Å": 2.06, "stretching_constant_eV_per_Å2": 7.6}], "principal_stiffnesses_against_moving_that_atom_alone_eV_per_Å2": {"Cr": [17.5, 20.1, 27.9], "Sn in the pure crystal": [20.4, 24.5, 33.9]}}, "PBEsol": {"mean_conductivity_at_300_K_W_per_m_K": {"pure": 38.6, "1e17 per cm³": 38.6, "1e18 per cm³": 38.5, "1e19 per cm³": 37.8, "1e20 per cm³": 32.2, "1e21 per cm³": 17.9}, "defects_per_cm3_that_lower_it_by": {"a tenth": 5.3e+19, "half": 8e+20}, "with_1e20_defects_per_cm3": {"fall_at_300_K_percent": 17, "added_thermal_resistivity_at_300_K_m_K_per_kW": 5.1, "conductivity_at_300_K_with_part_of_the_scattering_W_per_m_K": {"the change of mass alone": 35.0, "the change of the bonds alone": 33.8}, "other_conductivities_W_per_m_K": {"across c, at 300 K": {"pure": 33.7, "with_defects": 28.8}, "along c, at 300 K": {"pure": 48.3, "with_defects": 39.1}, "at 200 K": {"pure": 65.4, "with_defects": 49.6}, "at 400 K": {"pure": 27.1, "with_defects": 23.8}, "at 600 K": {"pure": 16.9, "with_defects": 15.6}, "with boundaries that limit free paths to 20 nm, at 300 K": {"pure": 10.9, "with_defects": 9.54}, "with boundaries that limit free paths to 100 nm, at 300 K": {"pure": 20.7, "with_defects": 17.1}, "with boundaries that limit free paths to 1000 nm, at 300 K": {"pure": 31.4, "with_defects": 25.6}}, "below_which_half_of_the_heat_is_carried_by_relaxation_times_at_300_K": {"frequency_THz": {"pure": 3.0}, "free_path_nm": {"pure": 68}}, "mean_scattering_rates_of_phonons_at_300_K_per_ns": {"1.5 THz": {"by_the_defects": 0.94, "by_their_mass_alone": 0.28, "by_their_bonds_alone": 0.65, "in_the_pure_crystal": 19}, "2 THz": {"by_the_defects": 3.0, "by_their_mass_alone": 0.99, "by_their_bonds_alone": 2.1, "in_the_pure_crystal": 33}, "3 THz": {"by_the_defects": 23, "by_their_mass_alone": 7.4, "by_their_bonds_alone": 19, "in_the_pure_crystal": 65}, "4 THz": {"by_the_defects": 47, "by_their_mass_alone": 29, "by_their_bonds_alone": 32, "in_the_pure_crystal": 110}, "6 THz": {"by_the_defects": 73, "by_their_mass_alone": 33, "by_their_bonds_alone": 44, "in_the_pure_crystal": 170}, "8 THz": {"by_the_defects": 140, "by_their_mass_alone": 59, "by_their_bonds_alone": 120, "in_the_pure_crystal": 310}}}, "lowest_resonance": {"frequency_THz": 3.9}, "the_guest's_neighbours": [{"to": "2 O", "distance_Å": 1.93, "stretching_constant_eV_per_Å2": 1.7}, {"to": "4 O"}], "Sn's_neighbours_in_the_pure_crystal": [{"to": "6 O", "distance_Å": 2.07, "stretching_constant_eV_per_Å2": 7.3}], "principal_stiffnesses_against_moving_that_atom_alone_eV_per_Å2": {"Cr": [16.2, 18.9, 25.9], "Sn in the pure crystal": [18.6, 22.7, 31.2]}}}, "structure": {"host": {"cell_in_Å": {"r²SCAN": {"a": 4.765, "c": 3.207}, "HSE06": {"a": 4.756, "c": 3.194}, "PBEsol": {"a": 4.772, "c": 3.216}}, "sites_in_r²SCAN": [["Sn", "2a", 0.0, 0.0, 0.0], ["O", "4f", 0.3058, 0.3058, 0.0]], "starting_structure": "a measured one from the Crystallography Open Database"}, "the_guest's_place_in_r²SCAN_as_fractions_of_the_cell": [0.0, 0.0, 0.0], "nearby_atoms_in_r²SCAN_in_Å_from_the_guest_with_x_along_a_and_y_in_the_plane_of_a_and_b": [["Cr", 0.0, 0.0, 0.0], ["O", 1.37, 1.37, 0.0], ["O", -1.37, -1.37, 0.0], ["O", 0.89, -0.89, 1.5], ["O", -0.89, 0.89, 1.5], ["O", 0.89, -0.89, -1.5], ["O", -0.89, 0.89, -1.5], ["Sn", 0.0, 0.0, 3.15], ["Sn", 0.0, 0.0, -3.15]]}, "notes": {"on all the methods": ["These values are for this defect alone, spread at random, with no clusters or precipitates. The higher concentrations may be far more than the crystal can dissolve.", "Scattering by the defect's spin, or by its hopping between equivalent distortions, is left out.", "Spin–orbit coupling is left out.", "In r²SCAN, the added resistivity at 1e20 per cm³ changes by 1.9% without the finest mesh of wavevectors, by relaxation times, and by 13% if the second neighbours' own force constants come from the strain alone.", "The pure crystal's own force constants and scattering rates were calculated once beforehand, in 563 core-hours, which the runs below leave out."], "on PBEsol": ["Its highest filled level lies only 0.25 eV below the lowest empty one of that spin. The force constants are sensitive to that gap, and phonons may also scatter by exciting the electrons, which is left out."]}, "run_times": ["r²SCAN relaxation in VASP (72 atoms): 856 s on 16 vCPUs (Intel Xeon).", "r²SCAN force constants in VASP, 4 runs (72 atoms): 1,007 to 1,488 s each on 16 vCPUs (AMD EPYC, Intel Xeon).", "the change in the force constants, and the supercell's stability, 4 runs: 1 to 2 s each on 4 vCPUs (AMD EPYC, Intel Xeon).", "r²SCAN relaxation in VASP (192 atoms): 8,685 s on 32 vCPUs (AMD EPYC).", "r²SCAN force constants in VASP, 3 runs (192 atoms): 7,014 to 14,734 s each on 32 vCPUs (AMD EPYC, Intel Xeon).", "the T-matrix, and the Boltzmann equation in phono3py, 3 runs: 227 to 338 s each on 16 vCPUs (AMD EPYC, Intel Xeon).", "the scattering's phase shifts, for any resonances, 3 runs: 60 to 73 s each on 16 vCPUs (AMD EPYC, Intel Xeon).", "HSE06 relaxation in VASP (72 atoms): 1,895 s on 32 vCPUs (AMD EPYC).", "HSE06 single point, with the orbitals' phases, in VASP (72 atoms): 828 s on 32 vCPUs (Intel Xeon).", "HSE06 force constants in VASP, 3 runs (72 atoms): 3,415 to 6,254 s each on 32 vCPUs (AMD EPYC).", "PBEsol relaxation in VASP (72 atoms): 500 s on 16 vCPUs (AMD EPYC).", "PBEsol force constants in VASP (72 atoms): 1,825 s on 16 vCPUs (Intel Xeon)."]}